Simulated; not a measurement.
{"formula": "SrAgCoF6", "space_group": "P4_2nm", "property": "effective masses", "method": {"name": "r²SCAN+U without spin–orbit coupling or phonons, as the bare bands' conductivity masses, averaged over each edge's carriers at 300 K", "program": "The DFT code and BoltzTraP2 26.3.1"}, "notes": ["A carrier's mass is the harmonic mean over directions.", "The distance to the next band is the least at one k-point, among the states within 0.1 eV of the edge.", "Spin–orbit coupling splits a degenerate valence top, and can make the holes' density-of-states mass lighter.", "The moments are held in their order, which a real crystal may have lost at 300 K. Another order, even of nearly the same energy, can halve or double a heavy mass.", "Values are capped at 50 mₑ. A heavier mass is only rough, and the interpolation's noise can make it far too light.", "These masses can depend strongly on the U, and with the same U two codes differed by a quarter in one of our tests. Real carriers in such a crystal may hop as small polarons, which are left out.", "The remaining notes are on the crystal's structure and ground state.", "In our tests on five chlorides and bromides, the gap in r²SCAN with a U was up to 1.5 eV too narrow. We have tested no fluoride, whose gap may be several eV too narrow.", "r²SCAN+U can choose the wrong magnetic order, or give one to a crystal that really has none."], "caution": "Some of these results are doubtful; see the notes after them.", "structure": {"cell": {"a": 5.167, "c": 10.469}, "sites": [["Ag", "2a", 0, 0, 0], ["Sr", "2a", 0, 0, 0.329], ["Co", "2a", 0, 0, 0.6636], ["F", "4c", 0.1792, 0.1792, 0.8017], ["F", "4c", 0.1804, 0.1804, 0.5251], ["F", "4c", 0.2435, 0.2435, 0.1664]], "relaxed_in": "r²SCAN+U (U = 2.3 eV on Co)", "starting_structure": "a calculated one from the Alexandria database"}, "values": {"electron_mass_mₑ": "over 50", "electron_masses_by_direction_mₑ": {"in the ab plane": "over 50", "along c": "over 50"}, "electron_density_of_states_mass_mₑ": 28, "effective_density_of_conduction_states_at_300_K_per_cm3": 3.7e+21, "distance_to_the_next_conduction_band_of_its_spin_eV": 0.0, "hole_mass_mₑ": 6.1, "hole_masses_by_direction_mₑ": {"in the ab plane": 4.1, "along c": "over 50"}, "hole_density_of_states_mass_mₑ": 12, "effective_density_of_valence_states_at_300_K_per_cm3": 1e+21, "distance_to_the_next_valence_band_of_its_spin_eV": 0.0}, "ground_state": {"method": "r²SCAN+U", "program": "dft", "energy_above_hull_meV_per_atom": 59, "magnetic_order": "antiferromagnetic"}, "notes_on_the_results": {"notes": ["Electrons: 70 mₑ in the ab plane and over 26000 along c, with a harmonic mean of 100. Their density-of-states mass, with all bands and valleys, is 27.8 mₑ. At the edge's own wavevector, the next band of its spin lies 0.04 eV higher. Among the states within 0.1 eV of the edge, that vertical distance falls to zero.", "Holes: 4.10 mₑ in the ab plane and over 1100 along c, with a harmonic mean of 6.14. Their density-of-states mass, with all bands and valleys, is 11.8 mₑ. Two bands of one spin meet at the edge, to within 5 meV.", "The gap of these bands, 0.92 eV, is well under HSE06's, 2.42, but HSE06 can overstate the gaps of such compounds, so either may be the nearer.", "The magnetic cell is twice as large as the crystal's primitive cell. That folds the bands, so the next band can be the same one, brought from another wavevector."], "on_the_method": {"known_error": "We have no test on magnets or on bands as narrow as its electrons' and holes', whose masses depend strongly on the functional and the U, and whose real carriers often hop as small polarons."}}, "run_times": {"this_property": ["r²SCAN+U single point with band energies, 8 runs (36 atoms, 75 k-points, spin-polarised): from 36 s (bands at 1 k-point) to 6.0 min (bands at 160 k-points) on 16 vCPUs (Intel Xeon), summing to 24 min.", "BoltzTraP2, band interpolation and Boltzmann transport (36 atoms, 24 bands, 141 irreducible k-points): 6 s on 4 vCPUs (AMD EPYC).", "Together these used 6.4 vCPU-hours."]}}